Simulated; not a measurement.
{"formula": "Sc6BiAs2Te3", "space_group": "C2/m", "property": "plasma frequency and Fermi velocity", "method": {"name": "r²SCAN", "program": "The DFT code and BoltzTraP2 26.3.1", "known_error": "In our tests on 28 metals, its plasma frequencies missed the measured ones by 13% in the median and were mostly too high, most of all in the magnets Fe and FeSn, at 1.7 and 2.6 times the measured."}, "notes": ["BoltzTraP2 interpolated the bands from 4521 irreducible k-points. The sums over the Fermi surface are at 300 K, without spin–orbit coupling. The plasma frequency is Drude's, unscreened. All electrons are taken to have one mean free path λ, which isn't calculated. Correlations that make electrons heavier are left out."], "structure": {"cell": {"a": 17.888, "b": 4.05, "c": 8.23, "beta": 103.81}, "sites": [["Sc", "4i", 0.1715, 0, 0.1208], ["Sc", "4i", 0.1769, 0, 0.5667], ["Sc", "4i", 0.4851, 0, 0.7418], ["Bi", "2a", 0, 0, 0], ["As", "4i", 0.3313, 0, 0.6612], ["Te", "2c", 0, 0, 0.5], ["Te", "4i", 0.3379, 0, 0.165]], "relaxed_in": "r²SCAN", "starting_structure": "a calculated one from the Alexandria database"}, "values": {"plasma_frequency_eV": 2.4, "rms_fermi_velocity_1e5_m_per_s": 3.74, "resistivity_times_mean_free_path_1e-16_ohm_m2": 34.1, "lowest_plasma_frequency_eV": 1.92, "highest_plasma_frequency_eV": 3.05, "resistivity_times_mean_free_path_along_best_axis_1e-16_ohm_m2": 21.2, "resistivity_times_mean_free_path_along_worst_axis_1e-16_ohm_m2": 54.9}, "ground_state": {"method": "r²SCAN", "program": "dft", "energy_above_hull_meV_per_atom": 47, "magnetic_order": "none"}, "notes_on_the_results": {"notes": ["The plasma frequency is 3.05 eV along b, 2.07 at 5° from the normal to the bc plane and 1.92 at 5° from c, with a root mean square of 2.40. On their own k-mesh, these sums have 0.38 states per eV and atom at the Fermi level.", "The resistivity times λ is 21.2 × 10⁻¹⁶ Ω m² along b, 44.3 at 4° from the normal to the bc plane and 54.9 at 4° from c, with a harmonic mean of 34.1."]}, "run_times": {"this_property": ["r²SCAN single point with band energies, 11 runs (12 atoms, 160 k-points): from 14 s (bands at 85 k-points) to 84 s (bands at 1,507 k-points) on 16 vCPUs (AMD EPYC), summing to 7.9 min.", "BoltzTraP2, band interpolation and Boltzmann transport, 4 runs (12 atoms, 5 bands): from 3 s (85 irreducible k-points) to 9 s (1,453 irreducible k-points) on 4 vCPUs (AMD EPYC), summing to 19 s.", "BoltzTraP2, band interpolation and Boltzmann transport (12 atoms, 5 bands, 4,521 irreducible k-points): 59 s on 32 vCPUs (AMD EPYC).", "Together these used 2.6 vCPU-hours."]}}